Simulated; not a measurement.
{"fragment": "AlH(CH3)2I", "formula": "AlC2H7I", "face": "θ-CuAl₂(101)", "about": "Part of a network of reactions for the thermal atomic layer deposition of CuAl2 on itself. The slab was cut from the crystal at rev-vdW-DF2's lattice (a = 6.044, c = 4.870 Å), and is 6.3 Å thick, with its lowest 42% of atoms held and Al and Cu outermost. In rev-vdW-DF2 its surface energy is 20% above that of the lowest face that was tried, (001), at chemical potentials midway between those of the film's equilibria with its two neighbouring solids. In rev-vdW-DF2's tests of this slab with Cl, CO and an adatom, a finer k-mesh than the energies' moved an energy of adsorption by up to 0.03 eV (2.5%), a wider cell (where the site was the same) by 0.01 eV (1.1%), and more held layers by 0.11 eV (10.4%), where the percentages are of those energies' mean size. By rev-vdW-DF2's static energies this ending would take up more Al even at the film's Al-poor limit, so a lone fragment here binds to a face that would probably be partly covered. The film is taken to be this form of the crystal, though it may grow in another, or be amorphous.", "method": "Plane-wave PAW DFT. rev-vdW-DF2 made the structures and vibrations, from starts that learned potentials proposed, and r²SCAN+rVV10, optB88-vdW and RPBE are single points on those structures. optB88-vdW is close kin to rev-vdW-DF2, so their agreement shows little, and RPBE has no dispersion, so it binds large fragments too weakly. A star marks what is adsorbed. Each fragment is alone in its cell on a clean face, where a film that grows is crowded and rough. Energies are electronic, with no zero-point energy unless they say so. The slab is Al48Cu24, with its lowest 30 atoms held, in a cell of 1.41 nm² by 25 Å, with a dipole correction. Its k-mesh is 2×2 shifted for structures and 3×3 shifted for energies, which are extrapolated from a Gaussian smearing of 0.2 eV. Each energy had a search for lower electronic states. rev-vdW-DF2's also tested for a magnet, and the other methods have spin only where it found one. Free molecules and solids were relaxed in rev-vdW-DF2 too, in cells and meshes of their own, and each method has one cutoff for them and the slab. Atoms count as bonded within 1.22 times the sum of their covalent radii plus 0.1 Å, and hollows of different stacking aren't told apart. Wavenumbers are with the slab held still, so by the reduced mass the stretch of a bond to one of its atoms is too low, by up to about half where that atom is much the lighter.", "search": "The learned potential PET-MAD relaxed 112 starts, which were made by docking it at random sites. It then tried 64 changes to the lowest. Another learned potential relaxed 144 more starts. DFT relaxed 6 of the proposed structures.", "known_errors": ["Against 9 binding energies of H, O and small molecules on Ru, Rh and Ir, derived from measurements, the mean absolute error was 0.33 eV (29% of the mean size) in rev-vdW-DF2, 0.49 (43%) in r²SCAN+rVV10, 0.33 (29%) in optB88-vdW and 0.29 (25%) in RPBE. In rev-vdW-DF2, all of them were too strong. RPBE's error is mostly that of NH₃ and two alkanes, which it binds too weakly or not at all. In rev-vdW-DF2, 7 differences between them of over 0.2 eV (0.61 on average) were 25% off, and 100% had the right sign. So rev-vdW-DF2 missed our pass mark (0.2 eV and 25%, with differences under 50% off and 85% right in sign). Trends between faces are barely tested. No measured case had a halogen, a precursor or a large ligand, or was on Mo or a compound.", "In all 26 whole reactions that were checked against tabulated enthalpies (of metal halides, carbonyls and RuO₄), all four methods put the way from the gaseous precursor to the film too far uphill, by a mean 1.6 to 1.9 eV a molecule (47% to 57% of the mean size). Their spread doesn't show this error, and how it's shared among the steps is unknown.", "A random 75 early fragments were searched again, about three times as hard and from another seed. In rev-vdW-DF2 that found a state over 0.1 eV lower (3% of a mean formation energy) in 6 of them, by at most 0.8 eV. The larger ones among them had had about 50 to 65 starts on PET-MAD, where later ones have 112."], "first_starts_that_became_something_else_on_PET-MAD": {"Al(CH3)2I* + H*": 22, "AlH(CH3)2* + I*": 14, "Al(CH3)2* + H* + I*": 10, "AlH(CH3)* + CH3* + I*": 9, "others": 3}, "formation_energy_eV": {"reaction": "Al(solid) + 2 CH4(g) + HI(g) → AlH(CH3)2I* + H2(g)", "rev-vdW-DF2": -1.29, "r²SCAN+rVV10": -1.65, "optB88-vdW": -1.5, "RPBE": -0.23, "range": "1.42 eV, 122% of their mean size (0.36 eV without RPBE)", "signs": "agree"}, "in_rev-vdW-DF2": {"bonded": "Al to 1 Al and 1 Cu; H to 1 Al and 1 Cu; I to 1 Al and 1 Cu", "bonds_to_the_slab_Å": {"Al1–Cu(s)": [2.51], "Al1–Al(s)": [2.94], "H10–Cu(s)": [1.68], "H10–Al(s)": [1.81], "I11–Al(s)": [2.74], "I11–Cu(s)": [2.83]}, "own_bonds_Å": {"Al1–C2": 1.97, "Al1–C6": 1.97, "Al1–I11": 3.04}, "bader_charge_e": -0.59, "bader_charges_e": {"Al1": 2.08, "C2": -0.72, "C6": -0.72, "I11": -0.61}, "work_function_eV": {"clean": 4.6, "with_it": 4.5}, "d_band_centre_of_the_bonded_atoms_when_clean_eV": -3.3, "largest_move_of_a_slab_atom_Å": 0.18, "wavenumbers_cm-1": "20 39 47 84 93 102 105 114 121 130 151 209 463 547 589 619 658 677 701 934 1172 1177 1206 1389 1392 1394 1400 2920 2923 2991 2993 3003 3003", "poses_and_their_eV_above_it_on_the_structures_mesh": [["Al to 1 Al and 1 Cu; H to 1 Al and 1 Cu; I to 1 Al and 1 Cu", 0.0], ["Al to 1 Al; H to 1 Al; I to 1 Al and 1 Cu", 0.22], ["H to 1 Al and 1 Cu; I to 1 Al", 0.27]], "structure_Å": "Al1 0.00 0.00 2.19; C2 -1.52 -0.90 3.05; H3 -2.37 -0.21 3.13; H4 -1.87 -1.79 2.50; H5 -1.25 -1.22 4.07; C6 1.23 1.27 3.06; H7 1.37 1.00 4.12; H8 0.82 2.29 3.02; H9 2.22 1.29 2.59; H10 -1.17 1.37 1.00; I11 1.85 -2.41 2.23; Cu(s) -0.45 0.48 -0.23; Al(s) 1.16 -1.30 -0.17; Al(s) -1.86 2.61 -0.12; Cu(s) 2.63 -3.48 -0.28"}, "doubts": ["Some of these results are doubtful; see the notes after them."], "notes_on_the_results": {"doubts": ["It is 0.22 eV higher in rev-vdW-DF2 in the lowest pose found with no bond past the usual limit.", "In DFT 3 of its 6 starts didn't stay whole, and the lowest of those became Al(CH3)2I* + H*, so this minimum may be a high and short-lived one, whose energy is no guide to how strongly the face binds it."]}, "run_times": ["a search for a fragment's poses with the learned potential PET-MAD (83 atoms): 919 s on 16 vCPUs (Intel Xeon).", "relaxations with a learned potential, and not DFT (83 atoms): 30 s on one shared H100.", "rev-vdW-DF2 relaxation of a slab, 7 runs (72 to 83 atoms): 53 to 777 s each on 16 vCPUs (Intel Xeon).", "rev-vdW-DF2 single point on a slab, with a search for lower electronic states, 3 runs (72 to 83 atoms): 18 to 295 s each on 16 vCPUs (AMD EPYC, Intel Xeon).", "r²SCAN+rVV10 single point on a slab, with a search for lower electronic states, 2 runs (72 to 83 atoms): 127 to 322 s each on 16 vCPUs (AMD EPYC, Intel Xeon).", "optB88-vdW single point on a slab, with a search for lower electronic states, 2 runs (72 to 83 atoms): 32 to 387 s each on 16 vCPUs (Intel Xeon).", "RPBE single point on a slab, with a search for lower electronic states, 2 runs (72 to 83 atoms): 27 to 53 s each on 16 vCPUs (AMD EPYC).", "rev-vdW-DF2 force constants of an adsorbate by finite differences in the DFT code, 2 runs (83 atoms): 323 to 997 s each on 16 vCPUs (AMD EPYC, Intel Xeon)."]}